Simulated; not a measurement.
{"material": "amorphous SiO₂/largely crystalline HfO₂ with an oxide layer of 50% Ba and 50% Y", "family": "dipole layers between amorphous silica and largely crystalline hafnia", "design": {"dopant": "Y", "codopant": "Ba", "share": 50}, "added_cations_1e14_per_cm2": {"Ba": 3.63, "Y": 3.63}, "method": "Learned potentials made this structure. NEP89 quenched the two films, and PET-MAD relaxed them, and then, with every mass set to 25 u, melted the middle of the stack at 5000 K, held it at 3200 K for 4.5 ps, cooled it to 1400 K in 9 ps and then to 100 K, and relaxed it. r²SCAN at 500 eV (PAW, Γ point, dipole correction) then relaxed it for up to 12 steps, towards 0.12 eV/Å. Atoms tagged 0 stayed where the potentials put them, and those tagged 2 moved as one body. The undoped stacks' and crystalline oxides' values were calculated beforehand in the DFT code, with the same PAW files. A threshold shift is the vacuum step of a blank, which is the same stack with a layer of HfO₂, less this stack's.", "check_against_measurements": "This method missed its check: for six elements, differences between mean shifts were 0.32 V off, where 0.25 was allowed and predicting no change gives 0.44. That supports a large change's direction, and not its size. The other quantities are unchecked. No measured shift was compared for Ba. Measured with Y alone, in other stacks: −0.14 V for 0.1 nm of its oxide, and −0.22 V for 0.7 nm (Zheng et al., IEEE Transactions on Electron Devices, 2022).", "limits": "There is no silicon channel, gate metal or fixed charge, and the layer was put at the interface by hand. The potentials have no explicit long-range electrostatics. PET-MAD's energies favour large dipoles more than r²SCAN's do, so it probably exaggerates differences between layers. The slab's free faces can set its gap. The melt's height is fixed by an assumed volume for each oxide, which the added thickness mostly repeats.", "note": "This is one small glass. Its step scatters from glass to glass by 0.6 to 1.2 V, depending on the layer, so only the mean of many is a prediction. A state's shares are as the DFT code divides it among the atoms, and another division would give other shares.", "zero_of_the_shifts": "The blank only adds HfO₂ to HfO₂, which should shift nothing, yet its vacuum step lies 0.26 ± 0.05 V from that of the stack with no layer, for an unknown cause. So the zero of these shifts is unsure by about that much, and those from the blank were mostly more negative than the measured ones.", "threshold_shift_of_all_cells_V": {"mean": -1.091, "standard_error": 0.063, "cells": 128, "mean_from_the_stack_with_no_layer": -0.827}, "r2SCAN": {"vacuum_step_hafnia_less_silica_eV": 1.399, "slab_gap_eV": 2.561, "highest_filled_state_shares": {"O": 0.94, "Si": 0.0, "Hf": 0.04, "Y": 0.0, "Ba": 0.01}, "lowest_empty_state_shares": {"O": 0.7, "Si": 0.26, "Hf": 0.0, "Y": 0.0, "Ba": 0.03}, "threshold_shift_V": -2.861, "largest_force_left_eV_per_angstrom": 0.071, "dopants": {"Ba": {"effective_coordination_number": 4.7, "oxygen_bond_angstrom": 2.633, "share_of_its_oxygens_on_Si": 0.48, "share_of_its_oxygens_on_Hf": 0.52}, "Y": {"effective_coordination_number": 5.45, "oxygen_bond_angstrom": 2.261, "share_of_its_oxygens_on_Si": 0.35, "share_of_its_oxygens_on_Hf": 0.7}}, "Si_O_Si_bridges": 44, "oxygens_on_one_Si": 8, "O_O_bonds": 0}, "structure_from_the_learned_potentials": {"cell_angstrom": [10.5, 10.5, 30.0], "elements": "O Si O O O O O O O O O O O Si Si Si O O Si Si O O O O Si Si O Si Si O Si O Si O O O O Si O Si Si O O O Si O O O O O Si O O O O O O O Si O Si O Si O O Si Si Si Si O O O Hf O O Hf Hf O O O O O O O O O O O O Hf O O O Hf O Hf O O O O O O Hf O Hf O O Hf Hf Hf O O Hf O O O Hf Hf O O O O Hf O Hf Hf O Hf O Hf O Hf O O Hf Hf O O O Hf O O O Hf O O O O Y O Ba O O Ba Y Ba O O Ba Y Y O", "tags": "011001110001000011001101111100011001001110000010100101100001111000110011111211222221112122211112112122211122112122221122112121221122211222111212111111111111111111", "positions_angstrom": [[9.02, 7.674, 6.351], [9.324, 7.201, 11.798], [3.005, 7.077, 11.04], [6.569, 7.898, 8.96], [5.704, 0.952, 8.002], [7.914, 9.59, 15.595], [7.918, 6.235, 12.075], [2.651, 1.809, 9.84], [7.184, 9.766, 6.413], [5.627, 4.313, 5.784], [6.888, 3.154, 7.669], [2.979, 0.978, 12.295], [9.786, 10.264, 6.31], [10.114, 6.482, 6.689], [3.222, 9.884, 6.631], [6.782, 3.162, 6.041], [8.627, 8.267, 10.786], [2.705, 6.593, 13.658], [4.653, 4.762, 7.05], [9.652, 3.538, 6.325], [5.655, 5.99, 10.593], [0.25, 6.988, 10.845], [3.261, 10.345, 8.183], [5.873, 2.783, 10.041], [6.317, 5.867, 12.061], [1.742, 6.598, 10.164], [1.855, 9.922, 10.506], [2.259, 10.026, 12.176], [9.175, 4.836, 8.947], [6.327, 1.685, 5.55], [5.993, 0.391, 6.478], [7.126, 10.208, 10.588], [6.599, 8.958, 14.799], [0.166, 2.249, 6.184], [3.303, 5.57, 6.626], [1.188, 2.863, 11.693], [5.41, 5.811, 8.016], [2.508, 6.942, 7.043], [6.504, 9.464, 13.189], [5.555, 2.935, 11.626], [7.669, 8.906, 9.683], [2.224, 7.022, 8.635], [3.272, 8.268, 6.55], [9.987, 6.098, 8.281], [8.67, 9.215, 6.841], [1.891, 0.118, 6.009], [0.828, 10.143, 12.851], [4.352, 3.371, 7.887], [8.473, 0.644, 12.782], [10.084, 5.055, 5.878], [0.534, 0.724, 6.713], [9.726, 4.164, 10.34], [1.067, 7.062, 6.331], [3.366, 8.948, 12.641], [6.264, 4.222, 12.387], [8.748, 9.251, 8.463], [8.274, 3.358, 5.469], [9.363, 3.619, 7.908], [5.638, 2.512, 8.475], [6.055, 1.532, 12.276], [7.015, 0.178, 12.26], [6.746, 7.362, 14.92], [0.532, 4.363, 11.345], [4.597, 10.316, 5.91], [0.81, 0.624, 8.342], [6.348, 6.304, 9.216], [2.703, 2.285, 11.405], [3.572, 7.312, 12.547], [2.168, 0.381, 9.232], [7.698, 5.417, 9.211], [9.733, 7.821, 13.198], [1.682, 4.975, 10.358], [9.173, 7.426, 19.962], [1.108, 0.492, 18.989], [7.374, 8.884, 20.874], [1.991, 0.812, 24.098], [2.047, 9.824, 20.275], [3.74, 0.588, 20.24], [3.74, 7.21, 24.53], [3.74, 10.017, 24.471], [7.239, 10.019, 24.478], [7.242, 1.961, 24.529], [3.74, 4.768, 24.476], [6.802, 0.619, 19.533], [7.186, 3.588, 20.932], [10.477, 5.928, 20.3], [8.98, 4.815, 22.522], [9.382, 5.661, 15.657], [8.989, 7.536, 22.714], [8.989, 0.814, 24.101], [5.489, 10.063, 22.517], [3.702, 3.924, 20.798], [5.319, 9.261, 18.459], [5.376, 9.923, 20.354], [9.659, 7.168, 18.009], [1.99, 6.062, 24.103], [5.181, 6.723, 17.238], [0.042, 5.001, 12.714], [8.979, 10.063, 22.516], [5.128, 6.724, 12.825], [7.238, 4.77, 24.484], [5.489, 4.814, 22.521], [5.491, 0.813, 24.102], [10.465, 3.213, 16.197], [5.591, 4.849, 20.407], [3.725, 8.63, 20.806], [3.74, 1.958, 24.528], [0.241, 3.399, 23.002], [0.366, 9.023, 17.603], [1.774, 4.847, 20.315], [1.988, 4.81, 22.52], [2.731, 6.001, 19.052], [3.742, 8.648, 23.0], [1.991, 2.284, 22.711], [5.49, 7.535, 22.717], [1.988, 10.059, 22.515], [6.509, 0.037, 17.228], [9.019, 4.18, 20.293], [0.238, 10.018, 24.468], [0.241, 7.21, 24.528], [5.482, 1.681, 17.104], [2.164, 8.657, 18.526], [0.241, 8.647, 22.998], [9.131, 1.94, 19.86], [7.24, 3.404, 23.005], [8.6, 0.119, 20.35], [7.242, 7.212, 24.531], [3.741, 3.399, 23.002], [0.306, 3.508, 21.01], [0.175, 4.91, 17.157], [0.242, 1.959, 24.527], [8.989, 6.064, 24.106], [5.493, 2.286, 22.716], [5.265, 6.695, 20.041], [4.071, 7.435, 18.698], [5.491, 6.063, 24.106], [8.99, 2.287, 22.714], [0.239, 4.768, 24.474], [1.69, 5.534, 16.119], [6.947, 3.127, 17.546], [8.725, 4.106, 18.226], [1.99, 7.533, 22.713], [0.087, 0.152, 16.46], [7.24, 8.653, 23.002], [1.135, 3.791, 18.625], [9.143, 9.532, 18.789], [5.524, 3.95, 18.643], [6.839, 4.353, 16.023], [9.896, 9.772, 14.576], [7.844, 5.97, 20.021], [4.214, 5.383, 15.488], [0.438, 8.256, 15.739], [0.179, 8.838, 20.853], [3.402, 2.3, 18.514], [7.535, 6.395, 16.686], [9.892, 0.789, 10.801], [3.954, 3.245, 11.745], [5.467, 9.694, 15.682], [8.77, 3.529, 14.378], [0.637, 6.503, 14.467], [10.156, 1.818, 17.874], [8.041, 1.472, 17.087]]}, "structure_after_r2SCAN": {"cell_angstrom": [10.5, 10.5, 30.0], "elements": "O Si O O O O O O O O O O O Si Si Si O O Si Si O O O O Si Si O Si Si O Si O Si O O O O Si O Si Si O O O Si O O O O O Si O O O O O O O Si O Si O Si O O Si Si Si Si O O O Hf O O Hf Hf O O O O O O O O O O O O Hf O O O Hf O Hf O O O O O O Hf O Hf O O Hf Hf Hf O O Hf O O O Hf Hf O O O O Hf O Hf Hf O Hf O Hf O Hf O O Hf Hf O O O Hf O O O Hf O O O O Y O Ba O O Ba Y Ba O O Ba Y Y O", "tags": "011001110001000011001101111100011001001110000010100101100001111000110011111211222221112122211112112122211122112122221122112121221122211222111212111111111111111111", "positions_angstrom": [[9.02, 7.674, 6.351], [9.301, 7.155, 11.751], [2.994, 7.07, 11.004], [6.569, 7.898, 8.96], [5.704, 0.952, 8.002], [7.801, 9.442, 15.451], [7.892, 6.209, 11.999], [2.674, 1.798, 9.832], [7.184, 9.766, 6.413], [5.627, 4.313, 5.784], [6.888, 3.154, 7.669], [2.956, 0.949, 12.294], [9.786, 10.264, 6.31], [10.114, 6.482, 6.689], [3.222, 9.884, 6.631], [6.782, 3.162, 6.041], [8.618, 8.259, 10.76], [2.638, 6.49, 13.579], [4.653, 4.762, 7.05], [9.652, 3.538, 6.325], [5.642, 5.958, 10.574], [0.23, 6.991, 10.78], [3.261, 10.345, 8.183], [5.877, 2.772, 10.035], [6.288, 5.862, 12.062], [1.724, 6.586, 10.157], [1.872, 9.904, 10.481], [2.224, 9.999, 12.17], [9.175, 4.836, 8.947], [6.327, 1.685, 5.55], [5.993, 0.391, 6.478], [7.1, 10.207, 10.541], [6.524, 8.756, 14.659], [0.166, 2.249, 6.184], [3.303, 5.57, 6.626], [1.177, 2.842, 11.662], [5.41, 5.811, 8.016], [2.508, 6.942, 7.043], [6.453, 9.354, 13.056], [5.534, 2.917, 11.624], [7.656, 8.905, 9.679], [2.224, 7.022, 8.635], [3.272, 8.268, 6.55], [9.987, 6.098, 8.281], [8.67, 9.215, 6.841], [1.891, 0.118, 6.009], [0.766, 10.135, 12.774], [4.352, 3.371, 7.887], [8.409, 0.601, 12.75], [10.084, 5.055, 5.878], [0.534, 0.724, 6.713], [9.712, 4.126, 10.309], [1.067, 7.062, 6.331], [3.297, 8.904, 12.65], [6.241, 4.205, 12.364], [8.748, 9.251, 8.463], [8.274, 3.358, 5.469], [9.363, 3.619, 7.908], [5.638, 2.512, 8.475], [6.006, 1.497, 12.252], [6.957, 0.131, 12.226], [6.742, 7.166, 14.744], [0.517, 4.33, 11.306], [4.597, 10.316, 5.91], [0.81, 0.624, 8.342], [6.348, 6.304, 9.216], [2.688, 2.256, 11.408], [3.516, 7.27, 12.536], [2.168, 0.381, 9.232], [7.698, 5.417, 9.211], [9.706, 7.791, 13.128], [1.655, 4.96, 10.318], [8.984, 7.257, 19.716], [0.859, 0.27, 18.791], [7.152, 8.745, 20.622], [1.77, 0.634, 23.845], [1.881, 9.665, 20.077], [3.525, 0.432, 19.996], [3.519, 7.033, 24.277], [3.519, 9.84, 24.217], [7.018, 9.842, 24.225], [7.021, 1.783, 24.276], [3.52, 4.59, 24.222], [6.608, 0.471, 19.264], [6.958, 3.432, 20.66], [10.274, 5.746, 20.047], [8.76, 4.637, 22.269], [9.29, 5.536, 15.509], [8.768, 7.358, 22.461], [8.769, 0.636, 23.847], [5.268, 9.885, 22.264], [3.466, 3.692, 20.538], [5.135, 9.081, 18.247], [5.197, 9.79, 20.12], [9.545, 7.013, 17.784], [1.77, 5.884, 23.85], [5.089, 6.543, 17.088], [-0.018, 5.004, 12.628], [8.759, 9.885, 22.263], [5.074, 6.713, 12.774], [7.018, 4.592, 24.231], [5.269, 4.636, 22.268], [5.271, 0.635, 23.849], [10.364, 3.093, 16.002], [5.312, 4.603, 20.157], [3.549, 8.465, 20.551], [3.519, 1.781, 24.275], [0.02, 3.221, 22.749], [0.219, 8.925, 17.469], [1.578, 4.653, 20.096], [1.767, 4.632, 22.267], [2.519, 5.832, 18.822], [3.522, 8.47, 22.746], [1.77, 2.106, 22.458], [5.27, 7.358, 22.464], [1.767, 9.881, 22.262], [6.382, -0.152, 17.039], [8.797, 4.019, 20.061], [0.017, 9.84, 24.215], [0.02, 7.033, 24.275], [5.34, 1.478, 16.839], [2.022, 8.505, 18.334], [0.02, 8.47, 22.745], [8.895, 1.774, 19.628], [7.02, 3.226, 22.752], [8.428, -0.063, 20.122], [7.021, 7.034, 24.278], [3.52, 3.221, 22.749], [0.087, 3.333, 20.752], [0.062, 4.779, 17.014], [0.021, 1.781, 24.274], [8.768, 5.887, 23.852], [5.272, 2.108, 22.463], [5.028, 6.461, 19.872], [3.899, 7.265, 18.525], [5.271, 5.886, 23.853], [8.77, 2.109, 22.461], [0.018, 4.591, 24.22], [1.592, 5.373, 15.984], [6.77, 2.926, 17.352], [8.576, 3.93, 17.979], [1.77, 7.355, 22.46], [-0.041, 0.062, 16.306], [7.019, 8.475, 22.749], [0.999, 3.575, 18.408], [8.893, 9.362, 18.527], [5.271, 3.747, 18.358], [6.709, 4.172, 15.846], [9.793, 9.706, 14.482], [7.649, 5.824, 19.627], [4.104, 5.159, 15.415], [0.385, 8.197, 15.604], [-0.056, 8.691, 20.586], [3.2, 2.078, 18.21], [7.425, 6.196, 16.611], [9.86, 0.684, 10.81], [3.933, 3.226, 11.735], [5.342, 9.437, 15.502], [8.663, 3.408, 14.277], [0.561, 6.431, 14.415], [9.985, 1.707, 17.683], [7.899, 1.326, 16.838]]}, "run_times": ["melt and quench of 2 cells with the learned potential PET-MAD, 64 runs (162 atoms): 2,029 to 4,530 s each on 4 vCPUs (AMD EPYC, Intel Xeon).", "r²SCAN relaxation, 128 runs (162 atoms): 105 to 1,453 s each on 16 vCPUs (AMD EPYC, Intel Xeon).", "HSE06 single point, 4 runs (162 atoms): 361 to 460 s each on 16 vCPUs (AMD EPYC)."]}